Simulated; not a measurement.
{"formula": "Sn5Te6", "space_group": "R-3m", "property": "optical response and colour of a metal", "method": {"name": "r²SCAN+rVV10", "program": "dft", "known_error": "In our tests on 21 metals, its reflectance near 633 nm missed the measured one by 4 percentage points in the median, but by 19 to 28 in copper, TiN and AuAl₂, and in an earlier test by 38 in VN."}, "notes": ["The spectrum is that of independent particles, without local fields or spin–orbit coupling. The free electrons' damping isn't calculated, but taken as 0.1 eV. The transitions between bands are smeared by 0.1 eV, and their lifetimes, which would smooth peaks and dips, are left out.", "A reflectance is a flat surface's at normal incidence, and the colour is that of its mirror reflection in daylight. They and ε are means over polarisations. The film is free-standing and has that mean ε, and the sunlight is AM1.5G. The sphere is far smaller than the wavelength, and a value for a range is a mean over photon energy. The dip is the lowest clear local minimum from 390 to 750 nm, and its place is only rough.", "Local fields would change ε most for light polarised perpendicular to its layers.", "The lowest plasmon is taken as the first energy at which ε₁ rises through zero with an ε₂ under 2, or under 5 if that zero is sharp. The strongest peak of energy loss can lie far higher. Over 8 eV ε₁ often grazes zero, so the plasmon can be many eV wide, and another zero could have counted. Its energy hasn't been tested against measurement."], "values": {"unscreened_plasma_energy_of_free_electrons_eV": 2.77, "least_unscreened_plasma_energy_over_polarisations_eV": 2.45, "polarisation_of_plasmon_and_onset": "across c", "lowest_plasmon_eV": 15.09, "interband_onset_eV": null, "reflectance_percent": {"450 nm": 59, "550 nm": 67, "633 nm": 62, "650 nm": 61}, "permittivity_at_633_nm": {"ε1": 18, "ε2": 43}, "dip_in_reflectance": {"wavelength_nm": 440, "reflectance_percent": 59}, "interband_ε2": {"0.5 eV": 49, "0.75 eV": 16, "1 eV": 6.1, "1.25 eV": 4.8, "1.5 eV": 12, "2 eV": 45, "3 eV": 22, "5 eV": 4.0}, "colour_CIELAB": {"L*": 85, "a*": -4, "b*": 5, "C*": 6}, "sunlight_absorbed_by_an_opaque_piece_percent": 43, "daylight_through_a_10_nm_film_percent": 10, "width_of_hyperbolic_range_eV": 0.0, "absorption_of_a_small_sphere_in_water_um2_per_um3": {"400 to 700 nm": 9.4, "700 to 1350 nm": 3.4}, "mean_interband_ε2_from_800_to_2500_nm": 13}, "structure": {"cell": {"a": 4.34, "c": 64.353}, "sites": [["Sn", "3a", 0, 0, 0], ["Sn", "6c", 0, 0, 0.2744], ["Sn", "6c", 0, 0, 0.4524], ["Te", "6c", 0, 0, 0.0855], ["Te", "6c", 0, 0, 0.1897], ["Te", "6c", 0, 0, 0.3617]], "relaxed_in": "r²SCAN+rVV10", "starting_structure": "a calculated one, made by putting other elements into a structure from the Materials Project or the Crystallography Open Database and relaxing it with the learned potential PET-OMat"}, "ground_state": {"method": "r²SCAN+rVV10", "program": "dft", "energy_above_hull_meV_per_atom": 0, "magnetic_order": "none"}, "notes_on_the_results": {"notes": ["The DFT code found the electrons' ground state again for the spectrum, with its own PAW datasets, at the structure that an earlier build had relaxed. The spectrum's ε₁ includes, at each photon energy, the part from the empty bands above those that are summed, and from the atoms' cores where their datasets allow that.", "The free electrons' plasma energy is 2.77 eV (2.9 across c and 2.5 along c). The plasmon is given for light polarised across c, where the crystal conducts best. That polarisation's ε₁ first rises through zero at 0.97 eV, but with an ε₂ of 5.0 that is too damped to count as a plasmon. The lowest zero that is sharp, or has little loss, is the plasmon at 15.09 eV.", "Up to 8 eV, the mean ε₂ of the transitions between bands has local peaks of 46 at 2.1 eV and 5.2 at 6.9 eV. For light polarised across c, the ε₂ of the transitions between bands is already over 1 at 0.3 eV, the lowest energy that is looked at, so no onset is given. A clear window, in which it stays under 1 just above the plasmon, is looked for only where the plasmon lies under 5 eV.", "Between 0.5 and 5 eV, a small sphere of it in water absorbs with its most prominent peak at 0.94 eV, where its cross-section for each volume is 14 μm² per μm³ and ε is −2.5 + 5.6i for the polarisation that absorbs most. By 5 eV that cross-section has risen further, to 128. The sphere's plasmon needs ε₁ near −3.5 and a small ε₂.", "From 2.14 eV to 2.20 eV, ε₁ is negative for one polarisation and positive for another. But to count as hyperbolic it has to be larger in size than ε₂ in both, and no such range is 0.05 eV wide. Within that stretch it comes nearest at 2.17 eV, where ε is −3.2 + 41i across c and 4.6 + 53i along c."]}, "run_times": {"this_property": ["r²SCAN+rVV10 single point with independent-particle optics (11 atoms, 200 k-points, 95 empty bands, k·p interpolation between the k-points): 32 s on 16 vCPUs (Intel Xeon)."]}}